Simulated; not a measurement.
{"film": "amorphous SiOCN with 11% H", "guest": "Li", "charge": "0", "method": "Plane-wave PAW DFT in our DFT code, at Γ, in fixed periodic cells with one added atom of the guest. Many starts were proposed by a learned potential, and r²SCAN found every structure here, with a cutoff of 330 eV, coarse grids and a held total spin. Energies are single points at those structures, with a free spin and the program's search for lower electronic states, in r²SCAN, r²SCAN+rVV10 and PBEsol at 570 eV, and in HSE06 and DD-PBE0 at 510 eV. (The cutoffs are smooth, and the program's warnings quote their upper ends, 10% higher.) Another method may prefer another site, spin or path than r²SCAN's. DD-PBE0 is PBE0 with 1/ε∞ of exact exchange, here 0.36. A full shell with a wide gap was tested for a magnetic state only in r²SCAN. There is no spin–orbit coupling, and no thermal or zero-point term. A cell's highest filled and lowest empty Kohn–Sham levels are given where they lie at the guest, shifted for its images, which can put them outside the gap.", "cells": "The film is modelled by 5 periodic cells, with no surface, which were chosen from 12 for a low energy and a wide gap. Each was built from chosen groups, with no dangling bond, by Wooten, Winer and Weaire's bond switching on our own rough springs, at a chosen 2.25 g/cm³, so its chemistry is assumed, and a deposited film has more defects. The learned potential PET-MAD-S 1.6 then relaxed each, with or without a brief anneal, and kept whichever of 40 or more local disturbances lowered it, and r²SCAN+rVV10 relaxed it to zero stress. This record uses 3 of them.", "check_against_measurements": "This film and charge haven't been checked. In the method's main check, which it missed, singly charged ions' barriers in SiO₂ and As₂Se₃ were about a quarter too low. Six looser comparisons were from 56% too low to 31% too high, and four disputed or doubtful measurements were missed by factors of 2 to 9.", "known_errors": "Cells' barriers scatter by a median 21% of their mean. A missed chain leaves a barrier too high, and a missed site too low. Searched twice as hard from another seed, 11 barriers under 2.8 eV moved by a mean of 7% (37% at worst). Higher ones are usually too high: 11 moved by a mean of 12% (39% at worst), mostly downwards. The RPA, at r²SCAN's structures, differed from 113 full shells' barriers by a mean of 4%, and VASP's r²SCAN from 14 barriers by 1%. In cells four times as large, 9 barriers at charge +1 moved by a mean of 1.4%, and 3 other saddles weren't found again. Real films have rarer and deeper traps, and other defects, than a few small cells do.", "film_alone": {"atoms_in_a_cell": {"Si": 40, "O": 40, "N": 18, "C": 10, "H": 14}, "density_g_per_cm3": 2.35, "r²SCAN_permittivity_at_Γ_as_a_median_of_three_cells": {"static": 4.79, "optical": 2.75}, "gap_at_Γ_eV": {"r²SCAN": 4.75, "r²SCAN+rVV10": 4.66, "PBEsol": 4.15, "HSE06": 5.63, "DD-PBE0": 7.36}}, "definitions": "A cell's barrier is the highest top on the lowest chain of hops found that takes the guest from its lowest site to a site at least 10 Å away, and counts from the lowest site. The search, in r²SCAN, pulled the guest from the low sites in many directions, ran elastic bands between some of them, converged the saddles that mattered, and relaxed to both sides of each. The other methods were run only at the first site and r²SCAN's one or two highest tops, so they can miss their own highest. It's that atom's own barrier, with no field and no other defect. The charge is the whole cell's, and the barrier has no correction for its images. The film's strain energy is that of its atoms as they stand, with the guest taken away, over the untouched film. Its lasting change compares the last site with the first, each emptied and relaxed. Two of the film's atoms count as bonded up to 0.33 Å over their covalent radii's sum, unless both are Si, Ge, B or P and they share two or more N, O or C neighbours. A bond is listed as broken or made only if their distance also changes by over 0.5 Å, and a metal's contacts with metals, Si or Ge aren't listed.", "this_charge's_mean_energy_over_the_stablest_at_mid-gap_eV": {"r²SCAN": 1.23, "HSE06": 1.56}, "mean_barrier_eV": {"r²SCAN": 1.33, "r²SCAN+rVV10": 1.34, "PBEsol": 1.31, "HSE06": 1.32, "DD-PBE0": 1.32}, "methods_spread_percent_of_r²SCAN's": 2, "methods_agree_on_the_cells'_order": true, "rates": {"about": "log₁₀ of the rate a second of such a move, from each method's mean barrier, with an assumed prefactor of 10¹³ a second, no field, and the film and the charge unchanged. An error of 0.2 eV is 1.5 powers of ten at 400 °C.", "100 °C": {"r²SCAN": -5.0, "r²SCAN+rVV10": -5.1, "PBEsol": -4.7, "HSE06": -4.8, "DD-PBE0": -4.8, "r²SCAN's_slowest_and_fastest_cells": [-9.1, 0.3]}, "400 °C": {"r²SCAN": 3.0, "r²SCAN+rVV10": 3.0, "PBEsol": 3.2, "HSE06": 3.1, "DD-PBE0": 3.1, "r²SCAN's_slowest_and_fastest_cells": [0.8, 6.0]}}, "by_cell": {"cell 1": {"search": "178 pulls and 19 bands met 87 sites and 10 converged saddles, in 6,273 force calls, of which the last 3,989 gained little or nothing.", "barrier_eV": {"r²SCAN": 1.43, "r²SCAN+rVV10": 1.44, "PBEsol": 1.33, "HSE06": 1.39, "DD-PBE0": 1.38}, "r²SCAN": {"lowest_site": {"film's_bonds_changed": {"broken": {"Si–N": 1}}, "neighbours_Å": "N 1.94, O 2.06, N 2.17", "guest's_Bader_charge_e": 0.91, "cell's_moment_μB": 1.0, "guest's_Hirshfeld_moment_μB": 0.01, "highest_filled_level": {"over_the_film's_valence_edge_eV": 1.09, "share_on_the_guest": 0.01}, "lowest_empty_level": {"over_the_film's_valence_edge_eV": 3.69, "share_on_the_guest": 0.01}, "film's_strain_energy_eV": 4.14, "atoms_within_3.6_Å_of_the_guest_xyz": "N 0.30 0.67 -1.80; O -1.88 0.28 0.79; N 0.74 -1.96 0.56; H 0.05 -2.00 1.31; O -1.20 -1.93 -1.43; Si 0.12 -2.76 -0.90; Si -1.06 1.44 -2.41; Si 1.78 0.51 -2.56; Si -2.83 1.40 -0.04; Si 2.32 -1.92 1.30; O 2.98 0.17 -1.52; Si -2.57 -0.46 2.12; O 2.21 -0.82 2.50; O -2.07 0.18 -2.90"}, "highest_top": {"distance_from_the_lowest_site_Å": 9.8, "film's_bonds_changed_since_then": "none", "neighbours_Å": "O 1.80, O 1.83, O 2.15, O 2.46", "guest's_Bader_charge_e": 0.9, "cell's_moment_μB": 1.0, "guest's_Hirshfeld_moment_μB": 0.01, "highest_filled_level": {"over_the_film's_valence_edge_eV": 0.92, "share_on_the_guest": 0.0}, "lowest_empty_level": {"over_the_film's_valence_edge_eV": 3.67, "share_on_the_guest": 0.01}, "film's_strain_energy_eV": 4.69, "atoms_within_3.6_Å_of_the_guest_xyz": "O 0.68 -1.44 -0.84; O -0.07 1.03 1.51; O -0.22 0.74 -2.01; O -2.15 1.17 0.20; Si 0.22 -0.81 -2.32; Si -0.99 2.21 0.71; H 2.56 -0.16 0.76; N 2.15 1.26 -1.11; Si 0.82 2.10 -1.66; Si -0.69 0.29 2.87; Si 2.09 -2.15 -0.26; N 2.77 -1.15 0.99; C -0.37 3.21 -0.69; O -2.18 -0.33 2.50; H 0.82 -1.49 2.93; O -0.96 -1.76 -2.86"}, "hops": [{"top_eV": 0.98, "neighbours_at_the_top_Å": "O 1.93, O 2.04, O 2.08", "next_site_eV": 0.72, "neighbours_there_Å": "O 2.11, O 2.11, O 2.15, O 2.29", "guest_moves_Å": 5.3, "film's_largest_move_Å": 1.5, "lesser_sites_passed": 1}, {"top_eV": 0.96, "neighbours_at_the_top_Å": "O 1.93, O 1.99, O 2.12", "next_site_eV": 0.82, "neighbours_there_Å": "O 1.89, O 1.92, O 2.06", "guest_moves_Å": 4.4, "film's_largest_move_Å": 0.2, "lesser_sites_passed": 1}, {"top_eV": 1.43, "neighbours_at_the_top_Å": "O 1.80, O 1.83, O 2.15, O 2.46", "next_site_eV": 0.57, "neighbours_there_Å": "O 1.90, H 1.96, N 1.98, O 2.27", "guest_moves_Å": 4.4, "film's_largest_move_Å": 1.3, "lesser_sites_passed": 1}], "film's_bonds_changed_at_the_end": "none", "lasting_change_in_the_film_eV": 0.0}}, "cell 2": {"search": "161 pulls and 10 bands met 51 sites and 9 converged saddles, in 4,237 force calls, of which the last 3,701 gained little or nothing.", "barrier_eV": {"r²SCAN": 0.94, "r²SCAN+rVV10": 0.97, "PBEsol": 1.13, "HSE06": 0.9, "DD-PBE0": 0.82}, "r²SCAN": {"lowest_site": {"film's_bonds_changed": "none", "neighbours_Å": "O 1.99, O 2.03, O 2.22", "guest's_Bader_charge_e": 0.93, "cell's_moment_μB": 1.0, "film's_strain_energy_eV": 1.5, "atoms_within_3.6_Å_of_the_guest_xyz": "O 1.04 -0.79 1.51; O -1.70 0.19 1.10; O -0.91 1.76 -1.01; N 2.56 0.24 -0.94; O 1.60 -2.29 -0.41; Si 1.61 0.37 2.53; Si -1.45 1.22 2.41; Si 1.68 -2.28 1.22; Si -3.15 0.32 0.24; Si 2.48 -1.38 -1.45; Si -1.66 2.78 0.06; O 1.68 2.74 -0.62; N -0.96 2.68 1.62; Si 2.21 1.70 -1.78; Si -0.57 1.97 -2.61; O -3.12 -0.39 -1.21; N 2.60 1.44 1.59; O 0.99 1.67 -2.87; C 0.03 0.78 3.45; O 1.65 -1.38 -2.86"}, "highest_top": {"distance_from_the_lowest_site_Å": 9.2, "film's_bonds_changed_since_then": {"broken": {"Si–C": 1}}, "neighbours_Å": "O 1.82, N 1.84, O 1.91", "guest's_Bader_charge_e": 0.9, "cell's_moment_μB": 1.0, "film's_strain_energy_eV": 2.55, "atoms_within_3.6_Å_of_the_guest_xyz": "O 0.82 1.59 0.31; N -0.49 -1.77 0.09; O 0.31 0.52 -1.81; H -0.60 -2.07 -0.88; Si 0.40 2.04 -1.19; O 2.22 -1.30 0.49; Si 0.98 -2.28 0.87; O -1.08 2.62 -1.09; Si -1.88 -2.20 1.05; Si 1.62 2.11 1.64; O -2.29 -1.02 2.10; N 0.75 -1.96 2.53; N -0.39 0.27 3.35; Si 0.21 0.09 -3.39; C 2.40 0.71 2.53; Si 1.16 -0.48 3.37"}, "hops": [{"top_eV": 0.27, "neighbours_at_the_top_Å": "O 2.10, O 2.31, O 2.32, O 2.53", "next_site_eV": 0.11, "neighbours_there_Å": "O 1.93, O 1.99, O 2.14, O 2.46", "guest_moves_Å": 2.6, "film's_largest_move_Å": 0.1, "lesser_sites_passed": 1}, {"top_eV": 0.85, "neighbours_at_the_top_Å": "O 1.71, O 1.71, O 1.95, O 2.50", "next_site_eV": 0.28, "neighbours_there_Å": "O 1.91, O 2.00, O 2.00, O 2.38", "guest_moves_Å": 2.7, "film's_largest_move_Å": 0.2}, {"top_eV": 0.45, "neighbours_at_the_top_Å": "O 1.96, O 2.05, O 2.10", "next_site_eV": 0.34, "neighbours_there_Å": "O 2.03, O 2.19, N 2.27, N 2.35", "guest_moves_Å": 2.8, "film's_largest_move_Å": 0.4}, {"top_eV": 0.57, "neighbours_at_the_top_Å": "O 2.08, O 2.40, O 2.52", "next_site_eV": 0.16, "neighbours_there_Å": "O 2.04, N 2.04, N 2.13, O 2.15", "guest_moves_Å": 2.5, "film's_largest_move_Å": 0.4}, {"top_eV": 0.61, "neighbours_at_the_top_Å": "O 2.04, N 2.06, N 2.15, O 2.18", "next_site_eV": 0.32, "neighbours_there_Å": "O 2.04, N 2.06, N 2.17, O 2.22", "guest_moves_Å": 0.0, "film's_largest_move_Å": 0.8}, {"top_eV": 0.94, "neighbours_at_the_top_Å": "O 1.82, N 1.84, O 1.91", "next_site_eV": 0.64, "neighbours_there_Å": "O 1.82, O 1.88, O 1.88, N 2.06", "guest_moves_Å": 2.6, "film's_largest_move_Å": 0.6}], "film's_bonds_changed_at_the_end": {"broken": {"Si–C": 1}}, "lasting_change_in_the_film_eV": 0.0}}, "cell 3": {"search": "154 pulls and 10 bands met 84 sites and 14 converged saddles, in 6,578 force calls, of which the last 3,898 gained little or nothing.", "barrier_eV": {"r²SCAN": 1.63, "r²SCAN+rVV10": 1.62, "PBEsol": 1.47, "HSE06": 1.68, "DD-PBE0": 1.77}, "r²SCAN": {"lowest_site": {"film's_bonds_changed": {"broken": {"Si–O": 1}}, "neighbours_Å": "O 1.71, N 2.07, N 2.34, O 2.52", "guest's_Bader_charge_e": 0.9, "cell's_moment_μB": 1.0, "highest_filled_level": {"over_the_film's_valence_edge_eV": 1.31, "share_on_the_guest": 0.0}, "film's_strain_energy_eV": 4.46, "atoms_within_3.6_Å_of_the_guest_xyz": "O -0.95 -1.42 -0.09; N -0.15 0.71 -1.94; N -1.17 1.32 1.53; H 0.68 1.30 -1.93; O 1.33 1.60 1.42; O 2.04 -1.70 -0.64; O -0.30 -1.19 2.57; Si -1.33 0.05 2.71; Si -1.59 1.79 -1.89; Si 0.05 2.57 1.74; Si -1.16 -2.94 -0.31; Si 0.00 -0.52 -3.22; Si 2.55 0.81 2.15; Si -2.64 2.07 1.02; Si 2.94 -1.82 0.72; N 3.37 -0.17 1.06"}, "highest_top": {"distance_from_the_lowest_site_Å": 7.4, "film's_bonds_changed_since_then": "none", "neighbours_Å": "O 2.21, N 2.29, O 2.38", "guest's_Bader_charge_e": 0.93, "cell's_moment_μB": 1.0, "film's_strain_energy_eV": 4.54, "atoms_within_3.6_Å_of_the_guest_xyz": "O 1.96 -0.97 0.31; N 1.14 1.25 1.54; H -2.03 -0.23 -1.15; O 0.55 0.21 -2.31; Si 2.47 0.56 0.68; O -2.01 1.16 1.24; C -2.03 0.75 -1.66; O -0.62 -0.48 2.62; Si -2.24 2.06 -0.15; N 2.60 1.40 -0.81; Si 0.77 0.29 2.96; Si 2.12 0.74 -2.34; Si -0.84 0.38 -3.23; Si -2.08 0.30 2.68"}, "hops": [{"top_eV": 1.6, "neighbours_at_the_top_Å": "O 1.77, H 2.01, O 2.10, Si 2.23, N 2.46", "next_site_eV": 0.79, "neighbours_there_Å": "O 1.88, O 1.99, N 2.16", "guest_moves_Å": 4.7, "film's_largest_move_Å": 1.9, "lesser_sites_passed": 1}, {"top_eV": 1.24, "neighbours_at_the_top_Å": "O 2.15, O 2.17", "next_site_eV": 1.0, "neighbours_there_Å": "O 1.97, H 2.06, N 2.07, O 2.23", "guest_moves_Å": 2.8, "film's_largest_move_Å": 0.3}, {"top_eV": 1.63, "neighbours_at_the_top_Å": "O 2.21, N 2.29, O 2.38", "next_site_eV": 0.59, "neighbours_there_Å": "O 1.89, O 1.92, O 2.01, O 2.02", "guest_moves_Å": 7.0, "film's_largest_move_Å": 0.6, "lesser_sites_passed": 1}], "film's_bonds_changed_at_the_end": "none", "lasting_change_in_the_film_eV": 0.06}}}, "doubts": ["Some of these results are doubtful; see the notes after them."], "notes_on_the_results": {"doubts": ["At the lowest site in cell 2, in r²SCAN, r²SCAN+rVV10, PBEsol and HSE06, an electron lies in the film, away from the guest.", "At the lowest site in cell 2, in DD-PBE0, much of the spin lies in the film, away from the guest.", "At the highest top in cell 2, in r²SCAN, r²SCAN+rVV10 and PBEsol, an electron lies in the film, away from the guest.", "At the highest top in cell 2, in HSE06 and DD-PBE0, much of the spin lies in the film, away from the guest.", "At the highest top in cell 3, in r²SCAN, r²SCAN+rVV10, PBEsol, HSE06 and DD-PBE0, much of the spin lies in the film, away from the guest."]}, "run_times": ["further relaxations at one charge, in r²SCAN at the searches' cutoff, in our DFT code, 3 runs (123 atoms): 93 to 131 s each on one H200.", "a stretch of the search for hops, in r²SCAN at the searches' cutoff, in our DFT code, 3 runs (123 atoms): 761 to 1,284 s each on one H200.", "bands that could complete a lower chain, in r²SCAN at the searches' cutoff, in our DFT code, 2 runs (123 atoms): 36 to 68 s each on one H100.", "single points in r²SCAN, with the search for lower states, in our DFT code, 8 runs (122 to 123 atoms): 79 to 926 s each on 8 vCPUs (AMD EPYC, Intel Xeon).", "single points in r²SCAN, then r²SCAN+rVV10, then PBEsol, with the search for lower states, in our DFT code, 8 runs (123 atoms): 168 to 392 s each on 8 vCPUs (AMD EPYC, Intel Xeon).", "single points in HSE06, then DD-PBE0, with the search for lower states, in our DFT code, 8 runs (123 atoms): 23 to 49 s each on one H200.", "relaxations of the film with the guest taken out, in r²SCAN at the searches' cutoff, in our DFT code, 3 runs (122 atoms): 187 to 398 s each on 4 vCPUs (Intel Xeon)."]}